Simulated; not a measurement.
{"formula": "TlHg2MnCl8", "space_group": "P-1", "property": "refractive index and optical absorption", "method": {"name": "r²SCAN+U+rVV10 by independent particles, moved to HSE06's gap, without excitons, local fields, phonons or spin–orbit coupling", "program": "dft", "known_error": "We have no test on magnets, and in our tests on 54 other crystals with direct gaps over 1.2 eV, it missed the refractive index measured below the gap by 3% on average."}, "notes": ["In a magnet one shift for all transitions is crude, and those within an ion's own shell, which colour many such crystals, are missing. If p, d or f levels of Tl and Hg form a band edge, spin–orbit coupling mixes them, which can brighten a weak or forbidden transition, though not one that parity forbids, and can shrink the spread between polarisations.", "The onsets share the error of HSE06's gap. In our tests on 44 magnetic insulators of 3d metals, HSE06 missed the measured gap, mostly an edge of absorption, by 0.7 eV on average, and was usually too wide.", "The remaining notes are on the crystal's structure and ground state.", "In our tests on five chlorides and bromides, the gap in r²SCAN with a U was up to 1.5 eV too narrow.", "r²SCAN+U+rVV10 can choose the wrong magnetic order, or give one to a crystal that really has none."], "caution": "The crystal's structure or ground state is in some doubt; see the notes after the results.", "values": {"refractive_index_at_long_wavelengths": 2.06, "electronic_permittivity": 4.25, "refractive_index_at_589_nm": 2.2, "refractive_index_at_589_nm_by_polarisation": {"at 48° from c": 2.04, "at 25° from b": 2.24, "at 25° from a": 2.32}, "birefringence_at_long_wavelengths": 0.191, "birefringence_at_589_nm": 0.275, "abbe_number": null, "onset_of_direct_absorption_at_1_per_μm_eV": 2.32, "onset_above_band_gap_eV": 0.06, "onset_of_direct_absorption_at_10_per_μm_eV": 3.03, "direct_absorption_at_589_nm_per_μm": 0, "efficiency_of_an_ideal_solar_cell_0.5_μm_thick_by_direct_absorption_percent": 15.1}, "structure": {"cell": {"a": 6.331, "b": 6.133, "c": 8.783, "alpha": 112.89, "beta": 92.53, "gamma": 101.64}, "sites": [["Tl", "1a", 0, 0, 0], ["Hg", "2i", 0.4671, 0.721, 0.2261], ["Mn", "1b", 0, 0, 0.5], ["Cl", "2i", 0.0673, 0.6542, 0.2249], ["Cl", "2i", 0.2325, 0.8938, 0.6596], ["Cl", "2i", 0.2847, 0.2649, 0.4724], ["Cl", "2i", 0.506, 0.2876, 0.0897]], "relaxed_in": "r²SCAN+U+rVV10 (U = 1.7 eV on Mn)", "starting_structure": "a calculated one from the Alexandria database"}, "ground_state": {"method": "r²SCAN+U+rVV10", "program": "dft", "energy_above_hull_meV_per_atom": 65, "magnetic_order": "antiferromagnetic"}, "notes_on_the_results": {"notes": ["Every transition is moved up by 1.01 eV, which makes the least direct gap 2.26 eV, as in HSE06. That is also its band gap.", "The transition across r²SCAN+U+rVV10's least direct gap is forbidden or nearly so: its Kane energy 2|p|²/m is under 0.01 eV. The first transition at that point whose mean Kane energy is 1 eV or more lies 2.64 eV higher.", "Some polarisation reaches 1 per μm at 2.31 eV, and at 2.55 eV all of them do, a spread of 0.24 eV. The first polarisation lies at 45° from c and the last at 48° from c, 89° apart. In between, the strongest absorption falls back to 1.7 per μm, at 2.42 eV.", "Up to 9 eV, the mean ε₂, smoothed by 0.1 eV, has peaks of 1.4 at 3.1 eV, 3.8 at 5.3 eV and 4.1 at 7.3 eV.", "The mean index rises by 0.1837 from 656 to 486 nm, for an Abbe number of 6.6, which doesn't count, since the crystal absorbs at or near those wavelengths.", "Sunlight (AM1.5G) offers 9.6 mA/cm² above the band gap of 2.26 eV, of which a film 500 nm thick on a mirror, with no reflection at its front, absorbs 8.4. With only the radiative loss of a perfect absorber with that gap, a film's efficiency would be 15.1%.", "The remaining notes are on the crystal's structure and ground state.", "The crystal's relaxation moved far from the starting structure."]}, "run_times": {"this_property": ["HSE06 single point with band energies (24 atoms, 18 k-points, bands at 7 k-points, spin-polarised): 82 s on 32 vCPUs (Intel Xeon).", "r²SCAN+U+rVV10 single point with independent-particle optics (24 atoms, 72 k-points, 245 bands, k·p interpolation between the k-points, spin-polarised): 3.3 min on 16 vCPUs (Intel Xeon).", "r²SCAN+U+rVV10 single point with independent-particle optics (24 atoms, 72 k-points, 1 k-point for the optics, 46 empty bands, spin-polarised): 1.9 min on 16 vCPUs (Intel Xeon).", "Together these used 2.1 vCPU-hours."]}}